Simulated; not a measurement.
{"material": "amorphous Si₀.₉Al₀.₁O₁.₉₅ on GaN", "family": "amorphous insulators on GaN and silicon carbide", "design": {"channel": "GaN", "host": "Si", "guest": "Al", "share": 0.1, "nitrogen": 0}, "what": "one periodic stack of amorphous Si₀.₉Al₀.₁O₁.₉₅ and GaN(0001), with two interfaces", "formula": "Al4Ga120H18N120O89Si37", "method": "Quenched from the melt with the learned potential PET-MAD, and partly relaxed in r²SCAN with the channel's inner planes held. The barriers use this stack's line-up, HSE06 edges for the channel, and dielectric-dependent PBE0 edges for the vibrating glass. The channel is two mirrored halves, whose backs are capped with hydrogen and face each other across a gap.", "check_against_measurements": {"summary": "Barriers for holes were compared with 18 photoemission values from three groups, mostly of simple oxides on GaN. A change of insulator within one group's values was 0.63 eV off, against 1.03 eV for predicting no change, but among the metal oxides alone it was hardly better than predicting no change. Barriers for electrons failed the same check (1.6 eV off, no better than no change), and oxynitrides, the interface's own dipole and the other properties are unchecked.", "properties": {"barrier for holes": {"bar": "missed, with an error in a change of 0.63 eV, where 0.5 was allowed and predicting no change gives 1.03", "least_change_taken_as_resolved": "0.65 eV"}}, "failed": {"barrier for electrons": "an error in a change of 1.63 eV, against a bar of 0.50 and 1.60 for predicting no change"}}, "caveats": ["The hybrid's gaps of these glasses can miss those of real films by about 2 eV either way. Silica's is 9.9 eV against a measured 8.9 (Afanas'ev and Stesmans, 2000), and MgO's barriers on GaN are 2.3 eV for holes and 0.1 for electrons, against a measured 1.2 and 2.8 (Supardan and colleagues, 2019)."], "caution": "Some of these results are doubtful; see the notes after them.", "against_photoemission": "This very pair wasn't compared. In the check's SiO₂ on GaN, the barrier for holes is within 0.1 eV of the median of 2 series of measurements (whose values span 1.2 eV). This design may miss by another amount.", "quench_ps": 13.8, "barriers_ev": {"electrons": 4.181, "holes": 1.98}, "r2scan_gap_at_one_k_point_ev": 1.88, "largest_force_left_ev_angstrom": 0.091, "structure_from_learned_potential": {"lattice_angstrom": [[9.567, 5.524, 0.0], [-9.567, 5.524, 0.0], [0.0, 0.0, 46.512]], "sites_fractional": [["Ga", 0.0031, 0.5011, 0.6008], ["Ga", 0.1723, 0.8323, 0.601], ["Ga", 0.0002, 0.9975, 0.6035], ["Ga", 0.1686, 0.3342, 0.603], ["Ga", 0.3361, 0.6652, 0.5985], ["Ga", 0.3331, 0.1625, 0.6051], ["Ga", 0.498, 0.5063, 0.6067], ["Ga", 0.6704, 0.8389, 0.604], ["Ga", 0.5039, 0.0, 0.6019], ["Ga", 0.6657, 0.3261, 0.6068], ["Ga", 0.8354, 0.6669, 0.597], ["Ga", 0.8323, 0.1644, 0.6012], ["N", 0.1707, 0.668, 0.5869], ["N", 0.3363, 0.9996, 0.5887], ["N", 0.1681, 0.1647, 0.5905], ["N", 0.3357, 0.4986, 0.588], ["N", 0.5023, 0.8352, 0.5881], ["N", 0.5009, 0.3366, 0.5935], ["N", 0.6686, 0.6684, 0.5903], ["N", 0.8361, 0.9982, 0.5886], ["N", 0.6649, 0.1667, 0.588], ["N", 0.8295, 0.4953, 0.5903], ["N", 0.0052, 0.8305, 0.5886], ["N", 0.0001, 0.3327, 0.5891], ["Ga", 0.1674, 0.6673, 0.5459], ["Ga", 0.3344, 0.0006, 0.5471], ["Ga", 0.1672, 0.1664, 0.5481], ["Ga", 0.3338, 0.499, 0.5468], ["Ga", 0.5009, 0.8346, 0.5467], ["Ga", 0.5004, 0.3342, 0.5494], ["Ga", 0.6647, 0.6667, 0.5474], ["Ga", 0.8334, 0.9992, 0.5473], ["Ga", 0.6662, 0.1669, 0.547], ["Ga", 0.8319, 0.4973, 0.5472], ["Ga", 0.0017, 0.8344, 0.5464], ["Ga", 0.0003, 0.3327, 0.5472], ["N", 0.0, 0.5, 0.5336], ["N", 0.1667, 0.8333, 0.5336], ["N", 0.0, 0.0, 0.5336], ["N", 0.1667, 0.3333, 0.5336], ["N", 0.3333, 0.6667, 0.5336], ["N", 0.3333, 0.1667, 0.5336], ["N", 0.5, 0.5, 0.5336], ["N", 0.6667, 0.8333, 0.5336], ["N", 0.5, 0.0, 0.5336], ["N", 0.6667, 0.3333, 0.5336], ["N", 0.8333, 0.6667, 0.5336], ["N", 0.8333, 0.1667, 0.5336], ["Ga", 0.0, 0.5, 0.4916], ["Ga", 0.1667, 0.8333, 0.4916], ["Ga", 0.0, 0.0, 0.4916], ["Ga", 0.1667, 0.3333, 0.4916], ["Ga", 0.3333, 0.6667, 0.4916], ["Ga", 0.3333, 0.1667, 0.4916], ["Ga", 0.5, 0.5, 0.4916], ["Ga", 0.6667, 0.8333, 0.4916], ["Ga", 0.5, 0.0, 0.4916], ["Ga", 0.6667, 0.3333, 0.4916], ["Ga", 0.8333, 0.6667, 0.4916], ["Ga", 0.8333, 0.1667, 0.4916], ["N", 0.1667, 0.6667, 0.4778], ["N", 0.3333, 1.0, 0.4778], ["N", 0.1667, 0.1667, 0.4778], ["N", 0.3333, 0.5, 0.4778], ["N", 0.5, 0.8333, 0.4778], ["N", 0.5, 0.3333, 0.4778], ["N", 0.6667, 0.6667, 0.4778], ["N", 0.8333, 1.0, 0.4778], ["N", 0.6667, 0.1667, 0.4778], ["N", 0.8333, 0.5, 0.4778], ["N", 0.0, 0.8333, 0.4778], ["N", 1.0, 0.3333, 0.4778], ["Ga", 0.1667, 0.6667, 0.4357], ["Ga", 0.3333, 1.0, 0.4357], ["Ga", 0.1667, 0.1667, 0.4357], ["Ga", 0.3333, 0.5, 0.4357], ["Ga", 0.5, 0.8333, 0.4357], ["Ga", 0.5, 0.3333, 0.4357], ["Ga", 0.6667, 0.6667, 0.4357], ["Ga", 0.8333, 1.0, 0.4357], ["Ga", 0.6667, 0.1667, 0.4357], ["Ga", 0.8333, 0.5, 0.4357], ["Ga", 0.0, 0.8333, 0.4357], ["Ga", 1.0, 0.3333, 0.4357], ["N", 0.0, 0.5, 0.422], ["N", 0.1667, 0.8333, 0.422], ["N", 0.0, 0.0, 0.422], ["N", 0.1667, 0.3333, 0.422], ["N", 0.3333, 0.6667, 0.422], ["N", 0.3333, 0.1667, 0.422], ["N", 0.5, 0.5, 0.422], ["N", 0.6667, 0.8333, 0.422], ["N", 0.5, 0.0, 0.422], ["N", 0.6667, 0.3333, 0.422], ["N", 0.8333, 0.6667, 0.422], ["N", 0.8333, 0.1667, 0.422], ["Ga", 0.0, 0.5, 0.3799], ["Ga", 0.1667, 0.8333, 0.3799], ["Ga", 0.0, 0.0, 0.3799], ["Ga", 0.1667, 0.3333, 0.3799], ["Ga", 0.3333, 0.6667, 0.3799], ["Ga", 0.3333, 0.1667, 0.3799], ["Ga", 0.5, 0.5, 0.3799], ["Ga", 0.6667, 0.8333, 0.3799], ["Ga", 0.5, 0.0, 0.3799], ["Ga", 0.6667, 0.3333, 0.3799], ["Ga", 0.8333, 0.6667, 0.3799], ["Ga", 0.8333, 0.1667, 0.3799], ["N", 0.1667, 0.6667, 0.3661], ["N", 0.3333, 1.0, 0.3661], ["N", 0.1667, 0.1667, 0.3661], ["N", 0.3333, 0.5, 0.3661], ["N", 0.5, 0.8333, 0.3661], ["N", 0.5, 0.3333, 0.3661], ["N", 0.6667, 0.6667, 0.3661], ["N", 0.8333, 1.0, 0.3661], ["N", 0.6667, 0.1667, 0.3661], ["N", 0.8333, 0.5, 0.3661], ["N", 0.0, 0.8333, 0.3661], ["N", 1.0, 0.3333, 0.3661], ["H", 0.3333, 1.0, 0.3442], ["H", 0.1667, 0.1667, 0.3442], ["H", 0.3333, 0.5, 0.3442], ["H", 0.5, 0.8333, 0.3442], ["H", 0.6667, 0.6667, 0.3442], ["H", 0.6667, 0.1667, 0.3442], ["H", 0.8333, 0.5, 0.3442], ["H", 0.0, 0.8333, 0.3442], ["H", 1.0, 0.3333, 0.3442], ["Ga", 0.9965, 0.5008, 0.9987], ["Ga", 0.1605, 0.8304, 0.0014], ["Ga", 0.9834, 0.9938, 0.9988], ["Ga", 0.1678, 0.3325, 0.9962], ["Ga", 0.333, 0.6711, 0.9994], ["Ga", 0.3275, 0.1649, 0.0053], ["Ga", 0.5003, 0.5024, 0.9981], ["Ga", 0.6611, 0.8275, 0.0008], ["Ga", 0.5057, 0.0071, 0.9975], ["Ga", 0.669, 0.3377, 0.0028], ["Ga", 0.8283, 0.6651, 0.0022], ["Ga", 0.8304, 0.1645, 0.0033], ["N", 0.1634, 0.667, 0.0146], ["N", 0.3322, 0.9988, 0.0119], ["N", 0.1578, 0.1619, 0.0126], ["N", 0.3307, 0.4998, 0.0116], ["N", 0.4975, 0.8387, 0.0132], ["N", 0.4954, 0.3317, 0.0134], ["N", 0.6611, 0.6629, 0.0163], ["N", 0.8246, 0.997, 0.0159], ["N", 0.6657, 0.1677, 0.0157], ["N", 0.8363, 0.5035, 0.0154], ["N", 0.9983, 0.8371, 0.0136], ["N", 0.0021, 0.3339, 0.0119], ["Ga", 0.1663, 0.6661, 0.0558], ["Ga", 0.3341, 0.9986, 0.0558], ["Ga", 0.1635, 0.1661, 0.0556], ["Ga", 0.3334, 0.5002, 0.0544], ["Ga", 0.5001, 0.8344, 0.0551], ["Ga", 0.5008, 0.3352, 0.0561], ["Ga", 0.6657, 0.6662, 0.0566], ["Ga", 0.8317, 0.9988, 0.0567], ["Ga", 0.6662, 0.1659, 0.0566], ["Ga", 0.835, 0.5012, 0.0564], ["Ga", 0.9995, 0.8341, 0.0557], ["Ga", 0.0013, 0.3345, 0.055], ["N", 0.0, 0.5, 0.0696], ["N", 0.1667, 0.8333, 0.0696], ["N", 0.0, 0.0, 0.0696], ["N", 0.1667, 0.3333, 0.0696], ["N", 0.3333, 0.6667, 0.0696], ["N", 0.3333, 0.1667, 0.0696], ["N", 0.5, 0.5, 0.0696], ["N", 0.6667, 0.8333, 0.0696], ["N", 0.5, 0.0, 0.0696], ["N", 0.6667, 0.3333, 0.0696], ["N", 0.8333, 0.6667, 0.0696], ["N", 0.8333, 0.1667, 0.0696], ["Ga", 0.0, 0.5, 0.1117], ["Ga", 0.1667, 0.8333, 0.1117], ["Ga", 0.0, 0.0, 0.1117], ["Ga", 0.1667, 0.3333, 0.1117], ["Ga", 0.3333, 0.6667, 0.1117], ["Ga", 0.3333, 0.1667, 0.1117], ["Ga", 0.5, 0.5, 0.1117], ["Ga", 0.6667, 0.8333, 0.1117], ["Ga", 0.5, 0.0, 0.1117], ["Ga", 0.6667, 0.3333, 0.1117], ["Ga", 0.8333, 0.6667, 0.1117], ["Ga", 0.8333, 0.1667, 0.1117], ["N", 0.1667, 0.6667, 0.1254], ["N", 0.3333, 1.0, 0.1254], ["N", 0.1667, 0.1667, 0.1254], ["N", 0.3333, 0.5, 0.1254], ["N", 0.5, 0.8333, 0.1254], ["N", 0.5, 0.3333, 0.1254], ["N", 0.6667, 0.6667, 0.1254], ["N", 0.8333, 1.0, 0.1254], ["N", 0.6667, 0.1667, 0.1254], ["N", 0.8333, 0.5, 0.1254], ["N", 0.0, 0.8333, 0.1254], ["N", 1.0, 0.3333, 0.1254], ["Ga", 0.1667, 0.6667, 0.1675], ["Ga", 0.3333, 1.0, 0.1675], ["Ga", 0.1667, 0.1667, 0.1675], ["Ga", 0.3333, 0.5, 0.1675], ["Ga", 0.5, 0.8333, 0.1675], ["Ga", 0.5, 0.3333, 0.1675], ["Ga", 0.6667, 0.6667, 0.1675], ["Ga", 0.8333, 1.0, 0.1675], ["Ga", 0.6667, 0.1667, 0.1675], ["Ga", 0.8333, 0.5, 0.1675], ["Ga", 0.0, 0.8333, 0.1675], ["Ga", 1.0, 0.3333, 0.1675], ["N", 0.0, 0.5, 0.1813], ["N", 0.1667, 0.8333, 0.1813], ["N", 0.0, 0.0, 0.1813], ["N", 0.1667, 0.3333, 0.1813], ["N", 0.3333, 0.6667, 0.1813], ["N", 0.3333, 0.1667, 0.1813], ["N", 0.5, 0.5, 0.1813], ["N", 0.6667, 0.8333, 0.1813], ["N", 0.5, 0.0, 0.1813], ["N", 0.6667, 0.3333, 0.1813], ["N", 0.8333, 0.6667, 0.1813], ["N", 0.8333, 0.1667, 0.1813], ["Ga", 0.0, 0.5, 0.2234], ["Ga", 0.1667, 0.8333, 0.2234], ["Ga", 0.0, 0.0, 0.2234], ["Ga", 0.1667, 0.3333, 0.2234], ["Ga", 0.3333, 0.6667, 0.2234], ["Ga", 0.3333, 0.1667, 0.2234], ["Ga", 0.5, 0.5, 0.2234], ["Ga", 0.6667, 0.8333, 0.2234], ["Ga", 0.5, 0.0, 0.2234], ["Ga", 0.6667, 0.3333, 0.2234], ["Ga", 0.8333, 0.6667, 0.2234], ["Ga", 0.8333, 0.1667, 0.2234], ["N", 0.1667, 0.6667, 0.2371], ["N", 0.3333, 1.0, 0.2371], ["N", 0.1667, 0.1667, 0.2371], ["N", 0.3333, 0.5, 0.2371], ["N", 0.5, 0.8333, 0.2371], ["N", 0.5, 0.3333, 0.2371], ["N", 0.6667, 0.6667, 0.2371], ["N", 0.8333, 1.0, 0.2371], ["N", 0.6667, 0.1667, 0.2371], ["N", 0.8333, 0.5, 0.2371], ["N", 0.0, 0.8333, 0.2371], ["N", 1.0, 0.3333, 0.2371], ["H", 0.3333, 1.0, 0.259], ["H", 0.1667, 0.1667, 0.259], ["H", 0.3333, 0.5, 0.259], ["H", 0.5, 0.8333, 0.259], ["H", 0.6667, 0.6667, 0.259], ["H", 0.6667, 0.1667, 0.259], ["H", 0.8333, 0.5, 0.259], ["H", 0.0, 0.8333, 0.259], ["H", 1.0, 0.3333, 0.259], ["O", 0.8501, 0.6572, 0.7047], ["Si", 0.3489, 0.2247, 0.7411], ["O", 0.9229, 0.1325, 0.7396], ["O", 0.2457, 0.9543, 0.8113], ["Si", 0.6678, 0.6613, 0.9514], ["O", 0.8929, 0.5052, 0.7548], ["O", 0.4509, 0.0586, 0.847], ["O", 0.2736, 0.3801, 0.8056], ["O", 0.1409, 0.1558, 0.6716], ["O", 0.1898, 0.37, 0.6405], ["O", 0.1821, 0.6902, 0.9135], ["Si", 0.712, 0.9279, 0.8054], ["O", 0.5366, 0.5077, 0.9598], ["Si", 0.8488, 0.0461, 0.941], ["Si", 0.8648, 0.1963, 0.765], ["O", 0.2451, 0.8308, 0.8639], ["Si", 0.2249, 0.4111, 0.8356], ["Si", 0.7961, 0.3842, 0.7319], ["O", 0.85, 0.7468, 0.8685], ["O", 0.7152, 0.9656, 0.9202], ["O", 0.4084, 0.392, 0.7463], ["Al", 0.0313, 0.0535, 0.7481], ["Si", 0.1849, 0.6644, 0.6526], ["Si", 0.3474, 0.9906, 0.6576], ["O", 0.5624, 0.5149, 0.7958], ["O", 0.649, 0.0176, 0.8708], ["O", 0.678, 0.2884, 0.6449], ["O", 0.1134, 0.4612, 0.8292], ["O", 0.1125, 0.5086, 0.7331], ["O", 0.1445, 0.8094, 0.9594], ["O", 0.9528, 0.8835, 0.7376], ["O", 0.8876, 0.4173, 0.7024], ["O", 0.5779, 0.934, 0.8188], ["O", 0.8168, 0.7055, 0.8103], ["Si", 0.365, 0.9915, 0.7262], ["Si", 0.9883, 0.7948, 0.7161], ["O", 0.5045, 0.0184, 0.645], ["O", 0.9857, 0.8217, 0.9166], ["O", 0.0396, 0.5657, 0.6372], ["O", 0.493, 0.561, 0.6438], ["O", 0.7307, 0.6391, 0.754], ["Si", 0.0272, 0.467, 0.802], ["O", 0.1921, 0.1578, 0.7309], ["O", 0.8112, 0.6752, 0.9644], ["O", 0.8092, 0.1499, 0.9616], ["O", 0.7917, 0.0705, 0.7872], ["Si", 0.7866, 0.771, 0.839], ["O", 0.8438, 0.3802, 0.8697], ["O", 0.1927, 0.3055, 0.9579], ["O", 0.9751, 0.935, 0.6395], ["Si", 0.146, 0.1878, 0.9335], ["O", 0.3303, 0.9655, 0.6913], ["O", 0.3309, 0.6716, 0.6399], ["Si", 0.5894, 0.9062, 0.8969], ["Si", 0.2285, 0.0286, 0.7831], ["O", 0.1541, 0.267, 0.8548], ["Si", 0.2811, 0.9713, 0.8454], ["O", 0.0611, 0.8935, 0.6879], ["O", 0.5443, 0.0726, 0.9597], ["O", 0.5833, 0.5754, 0.7048], ["O", 0.6576, 0.4141, 0.8412], ["O", 0.7578, 0.259, 0.9189], ["O", 0.8973, 0.9699, 0.9635], ["Si", 0.7043, 0.5727, 0.7221], ["O", 0.2553, 0.955, 0.9125], ["O", 0.2377, 0.219, 0.9042], ["O", 0.3129, 0.6993, 0.9616], ["Si", 0.6809, 0.1506, 0.6567], ["O", 0.6675, 0.4083, 0.7255], ["O", 0.0855, 0.7355, 0.7312], ["O", 0.723, 0.3444, 0.9661], ["Si", 0.4905, 0.6972, 0.6557], ["Si", 0.8429, 0.6983, 0.9022], ["Al", 0.4046, 0.3862, 0.7859], ["Si", 0.2861, 0.8397, 0.8979], ["O", 0.2627, 0.9635, 0.7545], ["O", 0.8841, 0.9963, 0.687], ["O", 0.663, 0.9004, 0.7254], ["O", 0.5312, 0.7455, 0.888], ["O", 0.2272, 0.831, 0.6431], ["O", 0.6193, 0.8304, 0.6411], ["Si", 0.5053, 0.623, 0.8661], ["Si", 0.7747, 0.3661, 0.8383], ["O", 0.5971, 0.3184, 0.8929], ["O", 0.4394, 0.1639, 0.7261], ["O", 0.4244, 0.6528, 0.7385], ["O", 0.4661, 0.7415, 0.6871], ["O", 0.0335, 0.5303, 0.9599], ["O", 0.9886, 0.141, 0.9221], ["Si", 0.5003, 0.7985, 0.7216], ["O", 0.6979, 0.1208, 0.6895], ["O", 0.6168, 0.6941, 0.8409], ["O", 0.322, 0.1046, 0.6425], ["O", 0.1935, 0.0396, 0.8598], ["Si", 0.6923, 0.6604, 0.7859], ["O", 0.0455, 0.3285, 0.6868], ["Si", 0.5926, 0.0519, 0.8416], ["O", 0.7622, 0.2362, 0.747], ["Si", 0.5479, 0.3819, 0.8673], ["O", 0.6242, 0.7728, 0.9636], ["O", 0.09, 0.0385, 0.7826], ["O", 0.985, 0.3309, 0.7816], ["Si", 0.1672, 0.6675, 0.9481], ["O", 0.8877, 0.46, 0.8147], ["O", 0.7112, 0.6956, 0.9177], ["Si", 0.1757, 0.3154, 0.6731], ["Si", 0.0516, 0.464, 0.7008], ["O", 0.3045, 0.4165, 0.6928], ["O", 0.1547, 0.0544, 0.9492], ["O", 0.6627, 0.7923, 0.7854], ["Si", 0.7638, 0.3816, 0.8988], ["O", 0.7034, 0.2037, 0.8289], ["O", 0.8343, 0.5474, 0.9064], ["O", 0.1165, 0.6121, 0.7835], ["O", 0.4312, 0.8944, 0.7312], ["Al", 0.7883, 0.0449, 0.7076], ["Si", 0.6946, 0.2039, 0.9507], ["Si", 0.1273, 0.9103, 0.9341], ["O", 0.5447, 0.5142, 0.8806], ["O", 0.1589, 0.6139, 0.6849], ["Al", 0.4192, 0.5162, 0.7191], ["O", 0.3585, 0.2005, 0.7779], ["Si", 0.0608, 0.6031, 0.7508], ["Si", 0.0121, 0.9957, 0.6721], ["O", 0.8201, 0.929, 0.8302], ["Si", 0.2375, 0.198, 0.8696], ["O", 0.7902, 0.1268, 0.6384], ["O", 0.4464, 0.8999, 0.9065], ["O", 0.3933, 0.2801, 0.8557], ["O", 0.348, 0.5382, 0.8542]]}, "structure_after_r2scan": {"lattice_angstrom": [[9.567, 5.524, 0.0], [-9.567, 5.524, 0.0], [0.0, 0.0, 46.512]], "sites_fractional": [["Ga", 0.0035, 0.501, 0.6011], ["Ga", 0.1735, 0.8323, 0.6013], ["Ga", 0.0004, 0.9973, 0.6036], ["Ga", 0.1692, 0.3342, 0.6033], ["Ga", 0.3367, 0.6653, 0.5988], ["Ga", 0.3333, 0.1621, 0.6054], ["Ga", 0.4986, 0.5065, 0.6069], ["Ga", 0.6713, 0.8392, 0.6044], ["Ga", 0.5043, 1.0, 0.6025], ["Ga", 0.6658, 0.326, 0.6071], ["Ga", 0.8368, 0.6679, 0.5981], ["Ga", 0.8327, 0.1646, 0.6016], ["N", 0.1715, 0.6683, 0.587], ["N", 0.3372, 0.9995, 0.5889], ["N", 0.1685, 0.1645, 0.5906], ["N", 0.3359, 0.4989, 0.5881], ["N", 0.5028, 0.8354, 0.5883], ["N", 0.501, 0.3364, 0.5935], ["N", 0.6697, 0.6689, 0.5904], ["N", 0.8363, 0.9988, 0.5887], ["N", 0.6649, 0.1664, 0.5882], ["N", 0.8301, 0.4957, 0.5906], ["N", 0.0066, 0.831, 0.5888], ["N", 0.0008, 0.3328, 0.5893], ["Ga", 0.1675, 0.6674, 0.546], ["Ga", 0.3346, 0.0006, 0.5473], ["Ga", 0.1673, 0.1665, 0.5483], ["Ga", 0.3338, 0.499, 0.547], ["Ga", 0.501, 0.8348, 0.5469], ["Ga", 0.5004, 0.3342, 0.5496], ["Ga", 0.6651, 0.6668, 0.5477], ["Ga", 0.8334, 0.9994, 0.5474], ["Ga", 0.6661, 0.1668, 0.5472], ["Ga", 0.8318, 0.4975, 0.5475], ["Ga", 0.0019, 0.8343, 0.5467], ["Ga", 0.0003, 0.3327, 0.5474], ["N", 0.0, 0.5, 0.5336], ["N", 0.1667, 0.8333, 0.5336], ["N", 0.0, 0.0, 0.5336], ["N", 0.1667, 0.3333, 0.5336], ["N", 0.3333, 0.6667, 0.5336], ["N", 0.3333, 0.1667, 0.5336], ["N", 0.5, 0.5, 0.5336], ["N", 0.6667, 0.8333, 0.5336], ["N", 0.5, 0.0, 0.5336], ["N", 0.6667, 0.3333, 0.5336], ["N", 0.8333, 0.6667, 0.5336], ["N", 0.8333, 0.1667, 0.5336], ["Ga", 0.0, 0.5, 0.4916], ["Ga", 0.1667, 0.8333, 0.4916], ["Ga", 0.0, 0.0, 0.4916], ["Ga", 0.1667, 0.3333, 0.4916], ["Ga", 0.3333, 0.6667, 0.4916], ["Ga", 0.3333, 0.1667, 0.4916], ["Ga", 0.5, 0.5, 0.4916], ["Ga", 0.6667, 0.8333, 0.4916], ["Ga", 0.5, 0.0, 0.4916], ["Ga", 0.6667, 0.3333, 0.4916], ["Ga", 0.8333, 0.6667, 0.4916], ["Ga", 0.8333, 0.1667, 0.4916], ["N", 0.1667, 0.6667, 0.4778], ["N", 0.3333, 1.0, 0.4778], ["N", 0.1667, 0.1667, 0.4778], ["N", 0.3333, 0.5, 0.4778], ["N", 0.5, 0.8333, 0.4778], ["N", 0.5, 0.3333, 0.4778], ["N", 0.6667, 0.6667, 0.4778], ["N", 0.8333, 1.0, 0.4778], ["N", 0.6667, 0.1667, 0.4778], ["N", 0.8333, 0.5, 0.4778], ["N", 0.0, 0.8333, 0.4778], ["N", 1.0, 0.3333, 0.4778], ["Ga", 0.1667, 0.6667, 0.4357], ["Ga", 0.3333, 1.0, 0.4357], ["Ga", 0.1667, 0.1667, 0.4357], ["Ga", 0.3333, 0.5, 0.4357], ["Ga", 0.5, 0.8333, 0.4357], ["Ga", 0.5, 0.3333, 0.4357], ["Ga", 0.6667, 0.6667, 0.4357], ["Ga", 0.8333, 1.0, 0.4357], ["Ga", 0.6667, 0.1667, 0.4357], ["Ga", 0.8333, 0.5, 0.4357], ["Ga", 0.0, 0.8333, 0.4357], ["Ga", 1.0, 0.3333, 0.4357], ["N", 0.0, 0.5, 0.422], ["N", 0.1667, 0.8333, 0.422], ["N", 0.0, 0.0, 0.422], ["N", 0.1667, 0.3333, 0.422], ["N", 0.3333, 0.6667, 0.422], ["N", 0.3333, 0.1667, 0.422], ["N", 0.5, 0.5, 0.422], ["N", 0.6667, 0.8333, 0.422], ["N", 0.5, 0.0, 0.422], ["N", 0.6667, 0.3333, 0.422], ["N", 0.8333, 0.6667, 0.422], ["N", 0.8333, 0.1667, 0.422], ["Ga", 0.0, 0.5, 0.3799], ["Ga", 0.1667, 0.8333, 0.3799], ["Ga", 0.0, 0.0, 0.3799], ["Ga", 0.1667, 0.3333, 0.3799], ["Ga", 0.3333, 0.6667, 0.3799], ["Ga", 0.3333, 0.1667, 0.3799], ["Ga", 0.5, 0.5, 0.3799], ["Ga", 0.6667, 0.8333, 0.3799], ["Ga", 0.5, 0.0, 0.3799], ["Ga", 0.6667, 0.3333, 0.3799], ["Ga", 0.8333, 0.6667, 0.3799], ["Ga", 0.8333, 0.1667, 0.3799], ["N", 0.1667, 0.6667, 0.3661], ["N", 0.3333, 1.0, 0.3661], ["N", 0.1667, 0.1667, 0.3661], ["N", 0.3333, 0.5, 0.3661], ["N", 0.5, 0.8333, 0.3661], ["N", 0.5, 0.3333, 0.3661], ["N", 0.6667, 0.6667, 0.3661], ["N", 0.8333, 1.0, 0.3661], ["N", 0.6667, 0.1667, 0.3661], ["N", 0.8333, 0.5, 0.3661], ["N", 0.0, 0.8333, 0.3661], ["N", 1.0, 0.3333, 0.3661], ["H", 0.3333, 1.0, 0.3442], ["H", 0.1667, 0.1667, 0.3442], ["H", 0.3333, 0.5, 0.3442], ["H", 0.5, 0.8333, 0.3442], ["H", 0.6667, 0.6667, 0.3442], ["H", 0.6667, 0.1667, 0.3442], ["H", 0.8333, 0.5, 0.3442], ["H", 0.0, 0.8333, 0.3442], ["H", 1.0, 0.3333, 0.3442], ["Ga", 0.9982, 0.5012, 0.9987], ["Ga", 0.1618, 0.8311, 0.0014], ["Ga", 0.9851, 0.995, 0.9987], ["Ga", 0.1695, 0.3331, 0.9965], ["Ga", 0.334, 0.6717, 0.9996], ["Ga", 0.3282, 0.1654, 0.0046], ["Ga", 0.5022, 0.5034, 0.998], ["Ga", 0.6621, 0.8279, 0.0005], ["Ga", 0.5069, 0.0074, 0.9975], ["Ga", 0.67, 0.3381, 0.0025], ["Ga", 0.83, 0.6661, 0.0021], ["Ga", 0.8313, 0.1648, 0.0031], ["N", 0.1644, 0.6677, 0.0146], ["N", 0.3336, 0.9996, 0.0119], ["N", 0.1591, 0.1624, 0.0129], ["N", 0.3325, 0.5007, 0.0117], ["N", 0.4991, 0.8391, 0.0132], ["N", 0.4966, 0.3324, 0.0132], ["N", 0.6628, 0.6638, 0.0162], ["N", 0.8256, 0.9974, 0.0157], ["N", 0.667, 0.1683, 0.0157], ["N", 0.8375, 0.5038, 0.0152], ["N", 0.9998, 0.8381, 0.0136], ["N", 0.0032, 0.3343, 0.0119], ["Ga", 0.1662, 0.6661, 0.0558], ["Ga", 0.3343, 0.9988, 0.0556], ["Ga", 0.1637, 0.1661, 0.0556], ["Ga", 0.3336, 0.5003, 0.0544], ["Ga", 0.5003, 0.8345, 0.055], ["Ga", 0.5007, 0.3351, 0.0559], ["Ga", 0.6659, 0.6664, 0.0565], ["Ga", 0.8317, 0.9988, 0.0566], ["Ga", 0.6663, 0.166, 0.0565], ["Ga", 0.8351, 0.5013, 0.0563], ["Ga", 0.9996, 0.8343, 0.0556], ["Ga", 0.0014, 0.3345, 0.0549], ["N", 0.0, 0.5, 0.0696], ["N", 0.1667, 0.8333, 0.0696], ["N", 0.0, 0.0, 0.0696], ["N", 0.1667, 0.3333, 0.0696], ["N", 0.3333, 0.6667, 0.0696], ["N", 0.3333, 0.1667, 0.0696], ["N", 0.5, 0.5, 0.0696], ["N", 0.6667, 0.8333, 0.0696], ["N", 0.5, 0.0, 0.0696], ["N", 0.6667, 0.3333, 0.0696], ["N", 0.8333, 0.6667, 0.0696], ["N", 0.8333, 0.1667, 0.0696], ["Ga", 0.0, 0.5, 0.1117], ["Ga", 0.1667, 0.8333, 0.1117], ["Ga", 0.0, 0.0, 0.1117], ["Ga", 0.1667, 0.3333, 0.1117], ["Ga", 0.3333, 0.6667, 0.1117], ["Ga", 0.3333, 0.1667, 0.1117], ["Ga", 0.5, 0.5, 0.1117], ["Ga", 0.6667, 0.8333, 0.1117], ["Ga", 0.5, 0.0, 0.1117], ["Ga", 0.6667, 0.3333, 0.1117], ["Ga", 0.8333, 0.6667, 0.1117], ["Ga", 0.8333, 0.1667, 0.1117], ["N", 0.1667, 0.6667, 0.1254], ["N", 0.3333, 1.0, 0.1254], ["N", 0.1667, 0.1667, 0.1254], ["N", 0.3333, 0.5, 0.1254], ["N", 0.5, 0.8333, 0.1254], ["N", 0.5, 0.3333, 0.1254], ["N", 0.6667, 0.6667, 0.1254], ["N", 0.8333, 1.0, 0.1254], ["N", 0.6667, 0.1667, 0.1254], ["N", 0.8333, 0.5, 0.1254], ["N", 0.0, 0.8333, 0.1254], ["N", 1.0, 0.3333, 0.1254], ["Ga", 0.1667, 0.6667, 0.1675], ["Ga", 0.3333, 1.0, 0.1675], ["Ga", 0.1667, 0.1667, 0.1675], ["Ga", 0.3333, 0.5, 0.1675], ["Ga", 0.5, 0.8333, 0.1675], ["Ga", 0.5, 0.3333, 0.1675], ["Ga", 0.6667, 0.6667, 0.1675], ["Ga", 0.8333, 1.0, 0.1675], ["Ga", 0.6667, 0.1667, 0.1675], ["Ga", 0.8333, 0.5, 0.1675], ["Ga", 0.0, 0.8333, 0.1675], ["Ga", 1.0, 0.3333, 0.1675], ["N", 0.0, 0.5, 0.1813], ["N", 0.1667, 0.8333, 0.1813], ["N", 0.0, 0.0, 0.1813], ["N", 0.1667, 0.3333, 0.1813], ["N", 0.3333, 0.6667, 0.1813], ["N", 0.3333, 0.1667, 0.1813], ["N", 0.5, 0.5, 0.1813], ["N", 0.6667, 0.8333, 0.1813], ["N", 0.5, 0.0, 0.1813], ["N", 0.6667, 0.3333, 0.1813], ["N", 0.8333, 0.6667, 0.1813], ["N", 0.8333, 0.1667, 0.1813], ["Ga", 0.0, 0.5, 0.2234], ["Ga", 0.1667, 0.8333, 0.2234], ["Ga", 0.0, 0.0, 0.2234], ["Ga", 0.1667, 0.3333, 0.2234], ["Ga", 0.3333, 0.6667, 0.2234], ["Ga", 0.3333, 0.1667, 0.2234], ["Ga", 0.5, 0.5, 0.2234], ["Ga", 0.6667, 0.8333, 0.2234], ["Ga", 0.5, 0.0, 0.2234], ["Ga", 0.6667, 0.3333, 0.2234], ["Ga", 0.8333, 0.6667, 0.2234], ["Ga", 0.8333, 0.1667, 0.2234], ["N", 0.1667, 0.6667, 0.2371], ["N", 0.3333, 1.0, 0.2371], ["N", 0.1667, 0.1667, 0.2371], ["N", 0.3333, 0.5, 0.2371], ["N", 0.5, 0.8333, 0.2371], ["N", 0.5, 0.3333, 0.2371], ["N", 0.6667, 0.6667, 0.2371], ["N", 0.8333, 1.0, 0.2371], ["N", 0.6667, 0.1667, 0.2371], ["N", 0.8333, 0.5, 0.2371], ["N", 0.0, 0.8333, 0.2371], ["N", 1.0, 0.3333, 0.2371], ["H", 0.3333, 1.0, 0.259], ["H", 0.1667, 0.1667, 0.259], ["H", 0.3333, 0.5, 0.259], ["H", 0.5, 0.8333, 0.259], ["H", 0.6667, 0.6667, 0.259], ["H", 0.6667, 0.1667, 0.259], ["H", 0.8333, 0.5, 0.259], ["H", 0.0, 0.8333, 0.259], ["H", 1.0, 0.3333, 0.259], ["O", 0.8477, 0.6539, 0.7038], ["Si", 0.3449, 0.2204, 0.7415], ["O", 0.9199, 0.1305, 0.7395], ["O", 0.2388, 0.9512, 0.8118], ["Si", 0.672, 0.6628, 0.951], ["O", 0.891, 0.5033, 0.7544], ["O", 0.4492, 0.057, 0.8464], ["O", 0.2744, 0.3818, 0.8057], ["O", 0.1358, 0.1516, 0.671], ["O", 0.1912, 0.37, 0.6406], ["O", 0.1849, 0.692, 0.9136], ["Si", 0.7121, 0.9252, 0.8055], ["O", 0.5407, 0.5098, 0.9598], ["Si", 0.8515, 0.0485, 0.9406], ["Si", 0.8631, 0.1945, 0.7653], ["O", 0.2433, 0.8315, 0.8644], ["Si", 0.2255, 0.4137, 0.8357], ["Si", 0.7945, 0.3812, 0.7317], ["O", 0.8527, 0.7437, 0.8679], ["O", 0.7183, 0.9693, 0.9197], ["O", 0.4054, 0.3878, 0.7464], ["Al", 0.0274, 0.05, 0.7478], ["Si", 0.1856, 0.664, 0.6529], ["Si", 0.3466, 0.9901, 0.6581], ["O", 0.563, 0.5108, 0.7951], ["O", 0.6514, 0.0243, 0.8703], ["O", 0.6746, 0.2875, 0.6452], ["O", 0.1122, 0.4614, 0.8292], ["O", 0.1117, 0.5074, 0.7333], ["O", 0.1451, 0.8096, 0.9594], ["O", 0.9492, 0.8806, 0.7369], ["O", 0.8872, 0.414, 0.7024], ["O", 0.579, 0.9333, 0.8188], ["O", 0.8171, 0.7027, 0.8096], ["Si", 0.3604, 0.9871, 0.7268], ["Si", 0.9849, 0.7919, 0.7155], ["O", 0.5039, 0.0182, 0.6454], ["O", 0.9894, 0.8232, 0.9162], ["O", 0.0408, 0.5654, 0.6374], ["O", 0.4935, 0.5616, 0.6438], ["O", 0.7299, 0.6366, 0.7533], ["Si", 0.0258, 0.4669, 0.802], ["O", 0.1888, 0.1536, 0.7307], ["O", 0.8151, 0.677, 0.9643], ["O", 0.811, 0.151, 0.9616], ["O", 0.7926, 0.0682, 0.7874], ["Si", 0.7869, 0.7664, 0.8385], ["O", 0.8418, 0.3764, 0.8693], ["O", 0.1964, 0.306, 0.9584], ["O", 0.964, 0.9318, 0.6394], ["Si", 0.1494, 0.19, 0.9336], ["O", 0.3276, 0.9645, 0.6916], ["O", 0.3317, 0.672, 0.64], ["Si", 0.5934, 0.911, 0.896], ["Si", 0.2224, 0.0244, 0.7834], ["O", 0.1569, 0.2709, 0.8553], ["Si", 0.2796, 0.9714, 0.8456], ["O", 0.0565, 0.8904, 0.6872], ["O", 0.546, 0.0702, 0.9596], ["O", 0.5818, 0.573, 0.7045], ["O", 0.6604, 0.4201, 0.8423], ["O", 0.7592, 0.2588, 0.9187], ["O", 0.8994, 0.9725, 0.9634], ["Si", 0.7028, 0.569, 0.7216], ["O", 0.2601, 0.9574, 0.9131], ["O", 0.2417, 0.2218, 0.9046], ["O", 0.3138, 0.7003, 0.9619], ["Si", 0.68, 0.1511, 0.6572], ["O", 0.6661, 0.405, 0.7248], ["O", 0.0828, 0.7335, 0.7306], ["O", 0.7208, 0.3422, 0.9658], ["Si", 0.4912, 0.6977, 0.6559], ["Si", 0.8473, 0.6982, 0.9017], ["Al", 0.4032, 0.3839, 0.786], ["Si", 0.2886, 0.8416, 0.898], ["O", 0.258, 0.9586, 0.755], ["O", 0.8797, 0.9943, 0.6875], ["O", 0.6588, 0.8981, 0.726], ["O", 0.5372, 0.7509, 0.8871], ["O", 0.2275, 0.8306, 0.6434], ["O", 0.6196, 0.8317, 0.6413], ["Si", 0.5057, 0.6236, 0.8661], ["Si", 0.7732, 0.3673, 0.838], ["O", 0.5986, 0.3214, 0.8937], ["O", 0.4368, 0.1594, 0.727], ["O", 0.4211, 0.6477, 0.7381], ["O", 0.4649, 0.7409, 0.6871], ["O", 0.0355, 0.5311, 0.96], ["O", 0.9923, 0.1443, 0.9222], ["Si", 0.4966, 0.7949, 0.7218], ["O", 0.696, 0.12, 0.6899], ["O", 0.6175, 0.6872, 0.8407], ["O", 0.3206, 0.1033, 0.6427], ["O", 0.1949, 0.0419, 0.8604], ["Si", 0.6918, 0.6574, 0.7854], ["O", 0.0473, 0.3281, 0.687], ["Si", 0.5923, 0.0534, 0.8408], ["O", 0.7599, 0.234, 0.7473], ["Si", 0.5487, 0.385, 0.8681], ["O", 0.6292, 0.775, 0.9633], ["O", 0.0839, 0.0343, 0.7824], ["O", 0.9825, 0.3296, 0.7818], ["Si", 0.1687, 0.6687, 0.9481], ["O", 0.8873, 0.4618, 0.8147], ["O", 0.7162, 0.6963, 0.9173], ["Si", 0.1752, 0.3124, 0.6731], ["Si", 0.0517, 0.4627, 0.701], ["O", 0.3059, 0.4096, 0.6926], ["O", 0.156, 0.055, 0.9493], ["O", 0.6619, 0.7893, 0.7854], ["Si", 0.7654, 0.3815, 0.8985], ["O", 0.6993, 0.2058, 0.8278], ["O", 0.8396, 0.5479, 0.9063], ["O", 0.1145, 0.6116, 0.7833], ["O", 0.4247, 0.8882, 0.7314], ["Al", 0.7846, 0.0425, 0.7083], ["Si", 0.6947, 0.2028, 0.9503], ["Si", 0.1297, 0.9114, 0.934], ["O", 0.54, 0.5138, 0.8817], ["O", 0.1596, 0.6128, 0.6851], ["Al", 0.4181, 0.5114, 0.7191], ["O", 0.352, 0.1963, 0.7783], ["Si", 0.0588, 0.6019, 0.7506], ["Si", 0.0057, 0.9924, 0.672], ["O", 0.8186, 0.9244, 0.8304], ["Si", 0.24, 0.201, 0.8698], ["O", 0.7911, 0.1303, 0.6388], ["O", 0.4494, 0.9016, 0.9061], ["O", 0.3957, 0.2815, 0.856], ["O", 0.3484, 0.5421, 0.8541]]}, "definitions": "The barrier for holes is the channel's valence edge less the insulator's, and that for electrons is the insulator's conduction edge less the channel's. By our own rule, the glass's valence edge passes over one filled level for every 20 anions, which in oxides usually puts it 0.2 to 0.7 eV under the highest, and with nitrogen can put it further. Its conduction edge passes over up to as many empty levels that are spread over fewer than ten atoms.", "notes_on_the_results": {"known_limit": "Against 12 measured cases on GaN and SiC, ten of this method's conduction edges were within about 0.8 eV, as often high as low. MgO's was about 3 eV too low, and that of an oxide of Al and Ti 1.5 eV too high. So a change in the barrier for electrons between insulators was no better than predicting none. "}, "run_times": ["r²SCAN and HSE06 on the channel's crystal (4 atoms): 11 s on 16 vCPUs (Intel Xeon).", "melt, quench and vibrations of the glass with PET-MAD, 6 runs (118 atoms): 2,426 to 2,746 s each on 4 vCPUs (AMD EPYC).", "r²SCAN relaxation of the glass in the DFT code, 6 runs (118 atoms): 82 to 181 s each on 16 vCPUs (AMD EPYC, Intel Xeon).", "levels of the glass in the DFT code, once with HSE06 and twice with dielectric-dependent PBE0, 6 runs (118 atoms): 219 to 574 s each on 16 vCPUs (AMD EPYC, Intel Xeon).", "melt and quench of the insulator on the channel with PET-MAD, 10 runs (298 atoms): 605 to 1,744 s each on 16 vCPUs (AMD EPYC, Intel Xeon).", "r²SCAN relaxation of the stack in the DFT code, 10 runs (388 atoms): 229 to 1,072 s each on 16 vCPUs (AMD EPYC, Intel Xeon)."]}